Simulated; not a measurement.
{"title": "Selective deposition: the packing of a layer of aniline on bare Co(0001)", "series": [{"series": "Selective deposition: a layer of aniline on each surface", "what_changes": "the surface"}, {"series": "Selective deposition: a layer of each inhibitor on bare Co(0001)", "what_changes": "the inhibitor"}], "layer": "a layer of C₆H₆N from aniline, held by N–Co and C–Co bonds", "equation": "aniline → C₆H₆N* + ½ H₂", "notation": "A star marks what is bound to the surface.", "method": {"slab": "The slab was cut from the bulk crystal, with 4 atomic layers. The lowest 2 are held at the bulk's places. Its pattern was then repeated in a wider cell. For this record DFT relaxed all but the 56 held atoms of the slab's 112 (Co₁₁₂), in a periodic cell of 13.03 by 13.03 Å at 120° (1.47 nm²) that is 25 Å high.", "dft": "Plane-wave PAW DFT, with a cutoff of 510 eV (around which the plane waves fade out), a 2×2 mesh of k-points shifted from Γ by 0.5 and 0.5 of a step, Gaussian smearing of 0.2 eV and a dipole correction. Each gas is one molecule in a box, at the same cutoff. Structures were converged on r²SCAN+rVV10's own forces, nearly always to 0.04 eV/Å, and to 0.1 unless a doubt says otherwise, by our optimiser, in which a learned potential only chooses the next point. Each energy is then a single point with a search for lower electronic states, magnetic ones included. That search keeps the slab's magnetic order.", "form": "Its form is the product of a first reaction on the clean face: scission of its N–H bond. Our rule on r²SCAN+rVV10's rates picked it as the likeliest to last, of the forms that were calculated. The hydrogen that it leaves on the face is taken to go as H₂, with no barrier calculated. The fragment may well go on to lose more, which this layer leaves out.", "search": "Molecules were added one at a time, from 405 starts in all, which the potential PET-MAD (PET-MAD-S 1.6, learned from r²SCAN without spin), with D3(BJ) added, relaxed and ranked. The molecules could change their sites, and evenly spaced starts were tried too. The best were also annealed from 450 K with a second learned potential. At each listed coverage DFT took a few steps from the best few of each search, and relaxed the lowest. A lower packing may exist.", "warnings": "The optimiser's points go through the program's interface for dynamics, which can warn of a trajectory's energy whenever the search jumps to an unrelated structure. A real change of electronic state at a given structure shows against its single point, and is then listed as a doubt."}, "known_errors": ["This method's transition states missed our check against measurements: r²SCAN+rVV10 put 18 of 19, mostly of small molecules on silicon and metals, lower against the gas than experiments do, and was off by 0.38 eV on average (76% of their mean size, or 3.7 decades in a rate at 250 °C), and rev-vdW-DF2 by 0.30 eV (59%). A second check judged r²SCAN+rVV10's mean errors by pass marks that we fixed beforehand. Its measurements are mostly of small molecules, and its desorptions mostly of weakly bound ones, near 200 K. The 55 free-energy barriers to desorption from metals were 22% off, mostly too high, which passes, but is no better than guessing one value for all (rev-vdW-DF2 was 30% off, mostly too low, and misses). Without Au and Ag r²SCAN+rVV10's error is 32%, which would miss. The 31 on bare oxides and graphite were 18% off, which passes (rev-vdW-DF2 was 29% off, and misses). The 20 prefactors of desorption were 1.5 decades off, mostly too high, which only just passes, but is no better than guessing one value for all. The 16 free-energy barriers to a first reaction on metals were 26% off, mostly too low, which misses (rev-vdW-DF2 was 26% off, mostly too low, and misses). The 14 free-energy barriers to a layer's decomposition on metals were 51% off, mostly too high, which misses, and is no better than guessing one value for all (rev-vdW-DF2 was 50% off, and misses). The worst was four times too high, in a perfect layer that left its fragments no free site, and 3 more layers gave no value. The 10 chances that a precursor reacts at a collision were 4.2 decades off, too high in 8, which misses, and is no better than guessing one value for all (rev-vdW-DF2 was 4.0 decades off, too high in 8, and misses). About half of those references are our estimates from the dose that saturates a face, whereas the calculation is for its best site. The 12 chances that H₂ or CH₄ reacts at a collision with a metal were 1.6 decades off, too high in 12, which passes (rev-vdW-DF2 was 1.0 decades off, too high in 10, and passes). The 43 full layers' densities were 27% off, which misses. On metals the outcome was right for 42 of 43 molecules that react on heating, and 18 of 27 that leave whole, which misses. Another 5 of its slowest cases hadn't ended. No rate was checked for a precursor of Mo, Ru or Hf, on a native oxide, or for any precursor on a layer.", "Of 30 random early layers that were searched again, twice as hard and from another seed, 28 (nine on conductors) were compared in r²SCAN+rVV10, as the other two had since been given another form. The full layer's count changed in 10 (36%), by one molecule in seven and by two in three, so its density is rough. At the same coverage the mean energy of adding moved by 0.05 eV on average (4% of its mean size), either way. The first molecule's moved by over 0.1 eV in five, and by 0.69 eV (32%) at most.", "Every molecule takes one form, that of the first on the clean face, and counts only if it lies about as close to the face as that. Later reactions, such as further bonds to the face or cross-links, are left out, as are the barriers to adding each molecule. The cell holds a whole number of molecules, so the density comes in steps of 0.68 per nm². A real layer has disorder and gaps that so small a cell can't show.", "Energies are electronic ones, extrapolated to no smearing, with no zero-point, thermal or entropy terms and no spin–orbit coupling. They hold for this slab and coverage, and the slab's size wasn't varied for this case.", "These are calculated steps on ideal slabs, and no forecast of whether or where a film grows, even where the methods agree. A rule that we built on such steps called 22 of 50 published cases of selective deposition rightly (44%), where always saying “no selectivity” gets 25."], "coverages": {"about": "An energy of adding is the equation's, for each molecule that was added since the row before, and is negative where that is favourable. Heights are those of each molecule's top atom above the clean face's four highest heavy atoms. The hidden share and the widest opening (a circle's diameter) are of the molecules' van der Waals spheres, seen from straight above. The spacing is the mean distance to the nearest molecule's foot. Charges are Bader's, for each molecule's largest fragment. All but the energies are r²SCAN+rVV10's.", "in_order": [{"molecules": 0, "per_nm2": 0.0, "dipole_e_Å": 0.04, "cell's_moment_muB": 200.0, "work_function_eV": 5.09}, {"molecules": 1, "per_nm2": 0.7, "energy_of_adding_eV": {"r²SCAN+rVV10": -1.77, "rev-vdW-DF2": -1.46, "optB88-vdW": -1.27, "RPBE": 0.6}, "bonds_to_the_face": {"N–Co": {"for_each_molecule": 2.0, "mean_Å": 2.03}, "C–Co": {"for_each_molecule": 5.0, "mean_Å": 2.16}}, "heights_Å": [2.6], "spacing_Å": 13.0, "hidden_share": 0.26, "widest_opening_Å": 7.9, "charge_e": -0.96, "dipole_e_Å": 0.77, "cell's_moment_muB": 199.9, "work_function_eV": 4.2}, {"molecules": 2, "per_nm2": 1.4, "bonds_to_the_face": {"N–Co": {"for_each_molecule": 2.0, "mean_Å": 2.03}, "C–Co": {"for_each_molecule": 6.0, "mean_Å": 2.19}}, "heights_Å": [2.6, 2.6], "spacing_Å": 7.0, "hidden_share": 0.52, "widest_opening_Å": 7.1, "charge_e": -1.0, "dipole_e_Å": 1.28, "cell's_moment_muB": 199.7, "work_function_eV": 3.58}, {"molecules": 3, "per_nm2": 2.0, "is": "the full layer", "bonds_to_the_face": {"N–Co": {"for_each_molecule": 2.0, "mean_Å": 2.08}, "C–Co": {"for_each_molecule": 5.0, "mean_Å": 2.14}}, "heights_Å": [2.6, 2.6, 2.6], "spacing_Å": 6.6, "hidden_share": 0.78, "widest_opening_Å": 2.1, "charge_e": -1.03, "dipole_e_Å": 1.54, "cell's_moment_muB": 199.4, "work_function_eV": 3.26}, {"molecules": 4, "per_nm2": 2.7, "is": "one more than the full layer", "bonds_to_the_face": {"N–Co": {"for_each_molecule": 2.0, "mean_Å": 2.07}, "C–Co": {"for_each_molecule": 4.8, "mean_Å": 2.19}}, "heights_Å": [2.6, 2.6, 2.6, 6.3], "spacing_Å": 4.8, "hidden_share": 0.89, "widest_opening_Å": 1.5, "charge_e": -0.91, "dipole_e_Å": 1.49, "cell's_moment_muB": 199.6, "work_function_eV": 3.32}]}, "full_layer": {"criterion": "By our own criterion the layer is full once further molecules would each gain over 1.2 eV less than the first, on average. That is, roughly and within bounds of our own, how much more weakly a molecule could bind and still be taken up and stay at 200 °C.", "molecules": 3, "per_nm2": 2.0, "count_by_each_method_among_the_listed_coverages": {"r²SCAN+rVV10": 3, "rev-vdW-DF2": 4, "optB88-vdW": 4, "RPBE": 4}}, "values": [{"quantity": "the energy of adding the first molecule", "eV": {"r²SCAN+rVV10": -1.77, "rev-vdW-DF2": -1.46, "optB88-vdW": -1.27, "RPBE": 0.6}}, {"quantity": "the mean energy of adding a molecule, up to the full layer", "eV": {"r²SCAN+rVV10": -1.33, "rev-vdW-DF2": -1.19, "optB88-vdW": -1.03, "RPBE": 0.94}}], "notes": ["On a 3×3 mesh of k-points, r²SCAN+rVV10 moves the first molecule's energy by -0.01 eV (1%).", "On a 3×3 mesh of k-points, r²SCAN+rVV10 moves the full layer's mean energy by -0.01 eV (1%)."], "structure": {"about": "The full layer as r²SCAN+rVV10 relaxed it, in Å, without the hydrogens on carbon. The vacuum lies along +z.", "cell_in_the_plane": [[13.03, 0.0], [-6.52, 11.29]], "molecules": ["N 2.13 4.54 13.72; C 1.78 5.86 13.98; C 0.38 6.21 13.94; C -0.04 7.56 14.15; C 0.95 8.60 14.10; C 2.34 8.28 14.20; C 2.75 6.92 14.02; H 3.10 4.37 14.04", "N 6.77 2.20 13.66; C 7.72 3.23 13.91; C 7.31 4.61 13.91; C 8.25 5.67 14.15; C 9.64 5.36 14.19; C 10.09 4.02 14.17; C 9.13 2.97 13.92; H 6.50 1.65 14.47", "N 4.05 0.88 13.74; C 2.79 0.33 13.95; C 2.64 -1.09 14.00; C 1.32 -1.67 14.12; C 0.17 -0.84 14.19; C 0.33 0.59 14.21; C 1.62 1.17 14.14; H 4.24 1.72 14.29"], "atoms_of_the_face_that_they_are_bonded_to": "Co 10.30 4.30 12.12; Co -0.07 7.53 12.12; Co 6.93 9.89 12.15; Co 0.90 1.12 12.14; Co 1.42 3.50 12.08; Co 1.91 5.92 12.00; Co 2.37 8.39 12.15; Co -3.75 10.69 11.96; Co 3.33 1.86 12.01; Co 5.12 0.23 12.15; Co 5.63 2.70 12.06; Co 7.43 1.07 12.08; Co 7.95 3.50 11.93; Co 8.36 5.96 12.10; Co 9.81 1.88 11.97"}, "run_times": ["search for a layer's packing with the learned potential PET-MAD and D3(BJ), 5 runs (125 to 177 atoms): 429 to 640 s each on 32 vCPUs (AMD EPYC, Intel Xeon).", "r²SCAN+rVV10 relaxation, with the learned potential PET-OMat choosing the steps, 3 runs (112 to 138 atoms): 290 to 816 s each on 32 vCPUs (AMD EPYC).", "r²SCAN+rVV10 single point, with a search for lower electronic states, 7 runs (112 to 164 atoms): 327 to 628 s each on 32 vCPUs (AMD EPYC).", "anneals by molecular dynamics, and relaxations with a learned potential, and not DFT, 4 runs (125 to 164 atoms): 155 to 181 s each on one shared H100.", "r²SCAN+rVV10 start of a relaxation, with the learned potential PET-OMat choosing the steps, 20 runs (125 to 164 atoms): 615 to 1,344 s each on 32 vCPUs (AMD EPYC, Intel Xeon).", "r²SCAN+rVV10 relaxation of a molecule in the DFT code, with the learned potential PET-MAD choosing the steps, 2 runs (2 to 14 atoms): 13 to 44 s each on 8 vCPUs (AMD EPYC).", "r²SCAN+rVV10 single point of a molecule in the DFT code, with a search for lower electronic states, 2 runs (2 to 14 atoms): 14 to 64 s each on 8 vCPUs (AMD EPYC).", "search for a layer's weakest molecule with the learned potential PET-MAD and D3(BJ) (151 atoms): 47 s on 16 vCPUs (AMD EPYC).", "rev-vdW-DF2 single point, with a search for lower electronic states, 6 runs (112 to 164 atoms): 188 to 347 s each on 32 vCPUs (AMD EPYC, Intel Xeon).", "optB88-vdW single point, with a search for lower electronic states, 6 runs (112 to 164 atoms): 289 to 400 s each on 32 vCPUs (AMD EPYC, Intel Xeon).", "RPBE single point, with a search for lower electronic states, 6 runs (112 to 164 atoms): 161 to 345 s each on 32 vCPUs (AMD EPYC, Intel Xeon).", "rev-vdW-DF2 single point of a molecule in the DFT code, with a search for lower electronic states, 2 runs (2 to 14 atoms): 14 to 30 s each on 8 vCPUs (AMD EPYC).", "optB88-vdW single point of a molecule in the DFT code, with a search for lower electronic states, 2 runs (2 to 14 atoms): 14 to 28 s each on 8 vCPUs (AMD EPYC).", "RPBE single point of a molecule in the DFT code, with a search for lower electronic states, 2 runs (2 to 14 atoms): 7 to 15 s each on 8 vCPUs (AMD EPYC).", "r²SCAN+rVV10 single point, with a search for lower electronic states, 3 runs (112 to 151 atoms): 517 to 1,034 s each on 60 vCPUs (AMD EPYC, Intel Xeon)."]}